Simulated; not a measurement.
{"formula": "La8RhSb2", "space_group": "C2/m", "property": "Mössbauer parameters", "of": {"nucleus": "121Sb"}, "method": {"name": "r²SCAN", "program": "dft", "known_error": "In our tests its isomer shifts missed 16 measured ones by 0.5 mm/s on average, and its quadrupole couplings missed 83 measured ones of various elements, three of them Sb's, by 10% in the median."}, "notes": ["The parameters are for atoms at rest. Velocities are for the γ ray of 37.13 keV. The coupling is eQVzz, for the ground level's tabulated quadrupole moment Q of −543 mb (Stone, IAEA, INDC(NDS)-0833, 2021).", "The hyperfine field rests on the calculated magnetic order, leaves out its orbital and dipolar parts, and isn't given as a value. At Sb in Pd₂MnSb it was 15% too large (Phys. Rev. C 13, OSTI 7362589).", "The isomer shift is against InSb, from the density at the nucleus by a straight line that is fitted to the measured shifts of 16 sites. In our tests that line put InSb itself at +0.47 mm/s, and not at zero. How well it ranks similar crystals hasn't been tested.", "Spin–orbit coupling is left out, which can move the gradients at and beside Sb. In our tests it moved some heavy elements' by next to nothing, and Bi's in Bi₂Se₃ by over half.", "The gradients are those of the magnetic state, whose order, uneven filling of the orbitals or slight distortion can give a site a gradient or an asymmetry that the structure's symmetry forbids.", "The remaining notes are on the crystal's structure and ground state.", "r²SCAN can give a metal moments that are too large, or that the real one lacks, and can choose the wrong order."], "caution": "The crystal's structure or ground state is in some doubt; see the notes after the results.", "structure": {"cell": {"a": 19.168, "b": 4.447, "c": 8.904, "beta": 97.43}, "sites": [["La", "4i", 0.0891, 0, 0.5144], ["La", "4i", 0.1531, 0, 0.0152], ["La", "4i", 0.2906, 0, 0.64], ["La", "4i", 0.5014, 0, 0.2058], ["Rh", "2a", 0, 0, 0], ["Sb", "4i", 0.3196, 0, 0.2524]], "relaxed_in": "r²SCAN", "starting_structure": "a calculated one from the Alexandria database"}, "values": {"sites": {"Sb": {"isomer_shift_mm_per_s": 1.28, "quadrupole_coupling_mm_per_s": 1.7, "Vzz_1e21_V_per_m2": -3.87, "asymmetry": 0.63, "Vzz_axis": "along b", "contact_hyperfine_field_T": null}}}, "ground_state": {"method": "r²SCAN", "program": "dft", "energy_above_hull_meV_per_atom": 81, "magnetic_order": "antiferromagnetic", "kind_of_order_is_decided_in_this_method": false}, "notes_on_the_results": {"notes": ["At Sb the calculation gives a contact hyperfine field of size 1.6 T.", "By Löwdin's projections, Sb's valence shell holds 1.53 s and 3.78 p electrons, of which the p orbital along the axis of Vzz holds 1.27 electrons, and the two across it 1.26 each on average. These counts move charge from anions to cations, so they compare only between sites with like neighbours, and to about 0.03 electron. In our tests an imbalance of under 0.2 electron followed the gradient poorly. In a few test crystals an s electron was worth about −19 mm/s of shift, and a p electron +1.", "The remaining notes are on the crystal's structure and ground state.", "The magnetic order is undecided, since the lowest states are too close to rank with confidence.", "Against the structure on which the magnetic orders were first compared, the lowest one's relaxation strains the crystal by up to 2.1% and shifts atoms by up to 0.12 Å."]}, "run_times": {"this_property": ["r²SCAN single point with electric field gradients, 2 runs (22 atoms, spin-polarised): 2.6 min (144 k-points) and 9.7 min (300 k-points) on 16 vCPUs (AMD EPYC).", "r²SCAN single point (22 atoms, 144 k-points, spin-polarised): 8.8 min on 16 vCPUs (Intel Xeon).", "Together these used 5.6 vCPU-hours."]}}